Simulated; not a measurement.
{"formula": "Cu2TcBr6", "space_group": "R-3", "property": "band gap", "method": {"name": "HSE06, without phonons or spin–orbit coupling", "program": "dft", "known_error": "In our one test on a magnet of a 4d or 5d metal HSE06's gap was about 2 eV wider than the measured one, and in 44 magnetic insulators of 3d metals it missed by 0.7 eV on average."}, "notes": ["Whether the gap is direct is judged in the zone of the magnetic cell, which is twice as large as the crystal's primitive cell and folds its bands.", "The remaining notes are on the crystal's structure and ground state.", "r²SCAN+rVV10 can choose the wrong magnetic order, or give one to a crystal that really has none."], "caution": "The crystal's structure or ground state is in some doubt; see the notes after the results.", "values": {"band_gap_eV": 1.63, "gap_type": "indirect", "least_direct_gap_eV": 1.7}, "structure": {"cell": {"a": 6.541, "c": 18.282}, "sites": [["Cu", "6c", 0, 0, 0.2599], ["Tc", "3a", 0, 0, 0], ["Br", "18f", 0.0191, 0.322, 0.0812]], "relaxed_in": "r²SCAN+rVV10", "starting_structure": "a calculated one, made by putting other elements into a structure from the Materials Project or the Crystallography Open Database and relaxing it with the learned potential PET-OMat"}, "ground_state": {"method": "r²SCAN+rVV10", "program": "dft", "energy_above_hull_meV_per_atom": 0, "band_gap_eV": 0.71, "magnetic_order": "antiferromagnetic"}, "notes_on_the_results": {"notes": ["The remaining notes are on the crystal's structure and ground state.", "A non-collinear magnetic order, of which none was calculated, is likely to be lower.", "In its magnetic order, a distortion strains the crystal by up to 0.2% and shifts atoms by up to 0.01 Å, which is averaged out in the structure that is given."]}, "run_times": {"this_property": ["HSE06 single point with band energies (18 atoms, 18 k-points, bands at 7 k-points, spin-polarised): 2.8 min on 16 vCPUs (Intel Xeon)."]}}